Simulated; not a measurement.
{"formula": "Ba5Bi5O13", "space_group": "C2", "property": "band gap", "method": {"name": "HSE06, without phonons or spin–orbit coupling, but for the values that name the coupling", "program": "dft", "known_error": "In our tests on 27 semiconductors to which it gave under 1 eV, HSE06 missed the measured gap by 0.2 eV on average."}, "notes": ["The change that spin–orbit coupling makes to the gap is from HSE06 made self-consistent with it.", "Coordinates of k are in the reciprocal axes of the conventional cell."], "caution": "The crystal's structure or ground state is in some doubt; see the notes after the results.", "values": {"band_gap_eV": 0.99, "gap_type": "direct", "valence_top_at": "zone-boundary point k = (0, 0, 0.5)", "conduction_bottom_at": "zone-boundary point k = (0, 0, 0.5)", "least_direct_gap_eV": 0.99, "band_gap_with_spin_orbit_eV": 0.97, "least_direct_gap_with_spin_orbit_eV": 0.97}, "structure": {"cell": {"a": 11.173, "b": 5.968, "c": 25.743, "beta": 101.4}, "sites": [["Ba", "4c", 0.0409, 0.0575, 0.1513], ["Ba", "4c", 0.0745, 0.4607, 0.649], ["Ba", "4c", 0.148, 0.9033, 0.4594], ["Ba", "4c", 0.1572, 0.6026, 0.954], ["Ba", "4c", 0.2214, 0.5, 0.2501], ["Bi", "2a", 0, 0.1009, 0], ["Bi", "2b", 0, 0.4258, 0.5], ["Bi", "4c", 0.0746, 0.9826, 0.3012], ["Bi", "4c", 0.1177, 0.5221, 0.8006], ["Bi", "4c", 0.1906, 0.5795, 0.1029], ["Bi", "4c", 0.2265, 0.9309, 0.6059], ["O", "4c", -0.0001, 0.7844, 0.2344], ["O", "4c", 0.0137, 0.2747, 0.2442], ["O", "4c", 0.0883, 1.0002, 0.6683], ["O", "4c", 0.0295, 0.5971, 0.1326], ["O", "4c", 0.1224, 0.8679, 0.0427], ["O", "4c", 0.0773, 0.7048, 0.551], ["O", "4c", 0.1483, 0.2106, 0.5679], ["O", "4c", 0.1074, 0.1165, 0.9423], ["O", "4c", 0.1608, 0.4023, 0.4544], ["O", "4c", 0.1262, 0.3662, 0.039], ["O", "4c", 0.2483, 0.7941, 0.8442], ["O", "4c", 0.1339, 0.6541, 0.3439], ["O", "4c", 0.2302, 0.5102, 0.7432]], "relaxed_in": "r²SCAN", "starting_structure": "a calculated one from the Materials Project"}, "ground_state": {"method": "r²SCAN", "program": "dft", "energy_above_hull_meV_per_atom": 57, "band_gap_eV": 0.64, "band_gap_with_spin_orbit_eV": 0.63, "magnetic_order": "none"}, "notes_on_the_results": {"notes": ["The coupling changes the ground state's gap by at most a third, and on average narrows its direct gaps by under a third of the least one, so the bands are taken not to be inverted by it.", "The remaining notes are on the crystal's structure and ground state.", "The crystal's relaxation moved far from the starting structure.", "The ground state's band edges weren't searched for again with spin–orbit coupling, so its gap with that may be too wide."]}, "run_times": {"this_property": ["HSE06 single point with band energies, 3 runs (46 atoms): from 48 s (9 k-points, bands at 5 k-points) to 1.9 min (16 k-points, bands at 3 k-points) on 32 vCPUs, summing to 4.5 min.", "HSE06+SOC single point with band energies (46 atoms, 12 k-points, bands at 1 k-point): 9.1 min on 32 vCPUs (Intel Xeon).", "Together these used 7.2 vCPU-hours."]}}